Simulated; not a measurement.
{"formula": "VAu5", "space_group": "Cmmm", "property": "altermagnetism and spin splitting", "method": {"name": "r²SCAN", "program": "dft", "known_error": "Its classing of a given order agreed with a second analysis for all 137 antiferromagnets in our tests, so it is as sure as the calculated order and structure."}, "notes": ["The values leave out spin–orbit coupling.", "The remaining notes are on the crystal's structure and ground state.", "r²SCAN can give a metal moments that are too large, or that the real one lacks, and can choose the wrong order."], "structure": {"cell": {"a": 4.17, "b": 12.298, "c": 4.03}, "sites": [["V", "2a", 0, 0, 0], ["Au", "2c", 0.5, 0, 0.5], ["Au", "4i", 0, 0.337, 0], ["Au", "4j", 0, 0.1628, 0.5]], "relaxed_in": "r²SCAN", "starting_structure": "a calculated one from the Alexandria database"}, "values": {"is_altermagnet": false, "largest_spin_moment_within_a_sphere_μB": 2.54}, "ground_state": {"method": "r²SCAN", "program": "dft", "energy_above_hull_meV_per_atom": 39, "magnetic_order": "antiferromagnetic"}, "notes_on_the_results": {"notes": ["In the calculated order, spins are opposed in all of the V–V pairs at 4.03 Å and in all at 4.17 Å. The real crystal's pattern can be another.", "It isn't an altermagnet, since a translation takes one spin's atoms to the other's, which makes the two spins' bands the same at every k-point. None of the orders that were searched is one."]}}